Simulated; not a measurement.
{"material": "Pnma PtSi(100) on P6₃/mmc Ti₂AlC(0001)", "family": "joints between two conductors", "design": {"substrate": "Ti2AlC", "film": "PtSi", "fit": 1}, "method": "One abrupt interface between two stoichiometric slabs in vacuum, at 0 K, with the film strained to the substrate. Indices are on the axes of each space group's standard setting. Each crystal was relaxed beforehand in r²SCAN+rVV10 in VASP. The learned potential PET-MAD ranked its faces and endings, and with D3 chose the arrangement, and but for magnetic metals and some other magnets set the film's thinning and inner displacements and each slab's far face, which DFT holds as they are. r²SCAN+rVV10 in our DFT code (PAW, 480 eV, dipole correction) relaxed up to 6 Å on each side of the interface, and the same atoms of each slab alone, for up to three pairs of endings. The values are those of the pair with the highest work of separation less the cost of its two cuts, which is the potential's less what the bare slabs gain in DFT.", "check_against_measurements": {"summary": "The works were compared with published values for 30 pairs. The 6 pairs of solid elements, whose values rest on estimated surface energies, were 0.27 J/m² off (root mean square), but the 24 of a metal on a carbide, nitride or boride, mostly measured as liquid drops and then raised by 28% (the median by which the solid metals' calculated surface energies exceed their liquids' measured surface tensions), were 1.3 J/m² too high on average, and their differences hardly beat predicting none (1.15 against 1.26 J/m²). The work functions of 41 faces, nearly all of elements, were 0.31 eV off, and 0.11 eV too low on average. Works between other compounds, and the distance, are unchecked. About a fifth of the library was added after this comparison: most of its magnets, ordered alloys and semimetals, every crystal of over 24 atoms, and those with Pr, Nd or a noble gas.", "properties": {"work of separation": {"bar": "missed, with an error in a change of 1.18 J/m², against a bar of 0.45 and 1.44 for predicting no change", "least_change_taken_as_resolved": "1.45 J/m²"}, "contact potential": {"bar": "missed, with an error in a change of 0.41 eV, against a bar of 0.30 and 0.82 for predicting no change", "least_change_taken_as_resolved": "0.45 eV"}}}, "warnings": ["Nothing tests how far the two crystals would react in time, or whether this interface could be grown. Other faces, endings or oxygen contents can give very different values."], "substrate": {"formula": "Ti2AlC", "space_group": "P6_3/mmc", "lattice_lengths_A": [3.052, 3.052, 13.682], "face": "(0001)", "cells_in_the_ending": 1, "outer_planes_before_relaxing": "Ti, C at 1.1 Å, Ti at 2.3 Å", "on_the_relaxed_bare_face": "each element's outermost atom lies at a depth of 0.0 Å for Ti, 1.1 Å for C and 4.6 Å for Al", "bare_work_function_eV": 4.82}, "film": {"formula": "PtSi", "space_group": "Pnma", "lattice_lengths_A": [5.611, 3.606, 5.932], "face": "(100)", "cells_in_the_ending": 1, "outer_planes_before_relaxing": "Si, Pt₂ at 1.0 Å, Si at 2.0 Å, Si at 2.8 Å", "on_the_relaxed_bare_face": "each element's outermost atom lies at a depth of 0.0 Å for Si and 0.9 Å for Pt", "note": "The lattice lengths are the unstrained crystal's, and the bare levels the strained film's.", "bare_work_function_eV": 5.14}, "fit": "3 cells of PtSi(100) on 8 of Ti₂AlC(0001), with [001] along [11-20], in 64.5 Å² and 124 atoms; the film is strained by +2.9% and −2.3% in the plane and +0.0% along its normal", "values": {"work_of_separation_J_per_m2": 4.39, "shortest_distance_across_A": 2.39, "contact_potential_eV": 0.32}, "standard_errors": {}, "definitions": {"work_of_separation_J_per_m2": "The energy to part the interface into two relaxed slabs, with the film still strained.", "shortest_distance_across_A": "The shortest distance between an atom of the substrate and one of the film.", "contact_potential_eV": "The film's work function less the substrate's, on the bare faces that join."}, "search": ["the learned potential PET-MAD, with D3's dispersion, relaxed 32 placings of 2 pairs of endings, and has a work of separation of 4.62 J/m² for this one", "Ti₂AlC ends, before relaxing and in one cell of its face, in Ti, C at 1.1 Å, Ti at 2.3 Å", "PtSi ends, before relaxing and in one cell of its face, in Si, Pt₂ at 1.0 Å, Si at 2.0 Å, Si at 2.8 Å"], "other_endings": [], "bonding": "shortest distance across 2.39 Å (Si–Ti, the film's atom first); contacts within 1.17 times their covalent radii and 0.7 Å of both atoms' shortest: Si–Ti 12.4 per nm² at 2.39–3.06 Å, Pt–Ti 12.4 per nm² at 2.74–3.07 Å", "structure": {"cell_A": [[6.104, 0.0, 0.0], [0.0, 10.572, 0.0], [0.0, 0.0, 40.32]], "symbols": "Al Ti C Ti Al Ti C Ti Al Ti C Ti Al Ti C Ti Al Ti C Ti Al Ti C Ti Al Ti C Ti Al Ti C Ti Al Ti C Ti Al Ti C Ti Al Ti C Ti Al Ti C Ti Al Ti C Ti Al Ti C Ti Al Ti C Ti Al Ti C Ti Si Pt Pt Si Si Pt Pt Si Si Pt Pt Si Si Pt Pt Si Si Pt Pt Si Si Pt Pt Si Si Pt Pt Si Si Pt Pt Si Si Pt Pt Si Si Pt Pt Si Si Pt Pt Si Si Pt Pt Si Si Pt Pt Si Si Pt Pt Si Si Pt Pt Si", "substrate_atoms": 64, "positions_from_the_learned_potential_A": [[0.01, 1.76, 7.17], [1.53, 0.88, 9.41], [0.0, 10.57, 10.57], [0.0, 1.76, 11.72], [1.53, 0.88, 13.96], [6.1, 1.75, 16.26], [6.1, 10.56, 17.43], [1.59, 0.88, 18.46], [3.06, 1.76, 7.17], [4.58, 0.88, 9.41], [3.05, 10.57, 10.57], [3.05, 1.76, 11.72], [4.58, 0.88, 13.96], [3.08, 1.75, 16.22], [3.09, 10.56, 17.35], [4.56, 0.89, 18.65], [1.53, 4.4, 7.17], [3.05, 3.52, 9.41], [1.53, 2.64, 10.57], [1.53, 4.4, 11.72], [3.05, 3.52, 13.96], [1.51, 4.39, 16.18], [1.54, 2.66, 17.35], [3.05, 3.58, 18.47], [0.01, 7.05, 7.17], [1.53, 6.17, 9.41], [0.0, 5.29, 10.57], [0.0, 7.05, 11.72], [1.53, 6.17, 13.96], [6.1, 7.05, 16.21], [6.08, 5.25, 17.33], [1.46, 6.15, 18.43], [4.58, 4.4, 7.17], [0.0, 3.52, 9.41], [4.58, 2.64, 10.57], [4.58, 4.4, 11.72], [0.0, 3.52, 13.96], [4.57, 4.38, 16.2], [4.59, 2.63, 17.4], [0.03, 3.53, 18.56], [3.06, 7.05, 7.17], [4.58, 6.17, 9.41], [3.05, 5.29, 10.57], [3.05, 7.05, 11.72], [4.58, 6.17, 13.96], [3.05, 7.07, 16.19], [3.03, 5.3, 17.28], [4.55, 6.15, 18.42], [1.53, 9.69, 7.17], [3.05, 8.81, 9.41], [1.53, 7.93, 10.57], [1.53, 9.69, 11.72], [3.05, 8.81, 13.96], [1.53, 9.69, 16.23], [1.51, 7.93, 17.36], [3.05, 8.76, 18.5], [4.58, 9.69, 7.17], [0.0, 8.81, 9.41], [4.58, 7.93, 10.57], [4.58, 9.69, 11.72], [6.1, 8.81, 13.96], [4.6, 9.7, 16.26], [4.6, 7.93, 17.38], [0.02, 8.81, 18.59], [3.65, 7.99, 33.15], [5.01, 9.75, 32.3], [1.43, 7.99, 32.19], [2.73, 9.75, 31.32], [5.74, 7.99, 30.56], [4.35, 9.76, 29.46], [1.96, 8.0, 29.37], [0.56, 9.75, 28.49], [3.66, 7.99, 27.65], [5.05, 9.75, 26.67], [1.32, 7.99, 26.61], [2.72, 9.74, 25.63], [5.78, 7.99, 24.87], [4.4, 9.75, 23.86], [1.98, 8.0, 23.84], [0.55, 9.71, 22.75], [3.65, 7.89, 22.11], [4.85, 9.55, 20.96], [1.33, 8.01, 21.01], [2.5, 10.11, 20.49], [3.65, 0.94, 33.15], [5.01, 2.7, 32.3], [1.43, 0.94, 32.19], [2.73, 2.7, 31.32], [5.74, 0.95, 30.56], [4.35, 2.71, 29.46], [1.96, 0.95, 29.37], [0.56, 2.71, 28.49], [3.66, 0.95, 27.65], [5.05, 2.7, 26.67], [1.32, 0.94, 26.61], [2.72, 2.69, 25.63], [5.8, 0.94, 24.84], [4.4, 2.71, 23.87], [1.93, 0.95, 23.72], [0.56, 2.75, 22.76], [3.97, 0.97, 22.12], [4.93, 2.96, 20.94], [0.67, 0.94, 21.06], [2.61, 2.21, 20.48], [3.65, 4.46, 33.15], [5.01, 6.23, 32.3], [1.43, 4.46, 32.19], [2.73, 6.23, 31.32], [5.74, 4.47, 30.56], [4.35, 6.23, 29.46], [1.96, 4.47, 29.37], [0.56, 6.23, 28.49], [3.66, 4.47, 27.65], [5.05, 6.23, 26.67], [1.32, 4.47, 26.61], [2.72, 6.22, 25.63], [5.79, 4.46, 24.86], [4.39, 6.23, 23.9], [1.98, 4.45, 23.81], [0.65, 6.23, 22.86], [3.64, 4.54, 22.08], [5.14, 6.19, 21.12], [1.41, 4.4, 20.91], [2.88, 6.27, 20.36]], "relaxed_positions_A": [[0.01, 1.76, 7.17], [1.53, 0.88, 9.41], [0.0, 10.57, 10.57], [0.0, 1.76, 11.72], [1.53, 0.88, 13.96], [6.1, 1.75, 16.28], [6.1, 10.57, 17.46], [1.58, 0.89, 18.5], [3.06, 1.76, 7.17], [4.58, 0.88, 9.41], [3.05, 10.57, 10.57], [3.05, 1.76, 11.72], [4.58, 0.88, 13.96], [3.07, 1.76, 16.24], [3.08, 10.57, 17.36], [4.56, 0.89, 18.64], [1.53, 4.4, 7.17], [3.05, 3.52, 9.41], [1.53, 2.64, 10.57], [1.53, 4.4, 11.72], [3.05, 3.52, 13.96], [1.51, 4.39, 16.2], [1.54, 2.66, 17.39], [3.07, 3.59, 18.46], [0.01, 7.05, 7.17], [1.53, 6.17, 9.41], [0.0, 5.29, 10.57], [0.0, 7.05, 11.72], [1.53, 6.17, 13.96], [6.1, 7.05, 16.21], [6.08, 5.26, 17.36], [1.48, 6.16, 18.42], [4.58, 4.4, 7.17], [0.0, 3.52, 9.41], [4.58, 2.64, 10.57], [4.58, 4.4, 11.72], [0.0, 3.52, 13.96], [4.58, 4.38, 16.21], [4.59, 2.64, 17.42], [0.01, 3.53, 18.59], [3.06, 7.05, 7.17], [4.58, 6.17, 9.41], [3.05, 5.29, 10.57], [3.05, 7.05, 11.72], [4.58, 6.17, 13.96], [3.05, 7.07, 16.19], [3.03, 5.32, 17.28], [4.56, 6.16, 18.45], [1.53, 9.69, 7.17], [3.05, 8.81, 9.41], [1.53, 7.93, 10.57], [1.53, 9.69, 11.72], [3.05, 8.81, 13.96], [1.52, 9.7, 16.25], [1.51, 7.94, 17.36], [3.06, 8.74, 18.49], [4.58, 9.69, 7.17], [0.0, 8.81, 9.41], [4.58, 7.93, 10.57], [4.58, 9.69, 11.72], [6.1, 8.81, 13.96], [4.6, 9.7, 16.27], [4.61, 7.93, 17.4], [0.03, 8.82, 18.62], [3.62, 7.99, 33.2], [4.97, 9.75, 32.36], [1.39, 7.99, 32.24], [2.7, 9.75, 31.38], [5.71, 8.0, 30.62], [4.31, 9.76, 29.52], [1.93, 8.0, 29.43], [0.52, 9.75, 28.55], [3.62, 8.0, 27.71], [5.01, 9.75, 26.73], [1.29, 7.99, 26.67], [2.68, 9.74, 25.69], [5.76, 7.98, 24.91], [4.36, 9.73, 23.94], [1.99, 7.97, 23.88], [0.53, 9.69, 22.84], [3.65, 7.95, 22.1], [4.88, 9.69, 21.03], [1.3, 8.01, 21.02], [2.54, 10.05, 20.46], [3.62, 0.94, 33.2], [4.97, 2.7, 32.36], [1.39, 0.94, 32.24], [2.7, 2.7, 31.38], [5.71, 0.95, 30.62], [4.31, 2.71, 29.52], [1.93, 0.95, 29.43], [0.52, 2.71, 28.55], [3.62, 0.95, 27.71], [5.01, 2.7, 26.73], [1.29, 0.94, 26.67], [2.68, 2.7, 25.69], [5.73, 0.94, 24.92], [4.36, 2.71, 23.94], [1.95, 0.93, 23.92], [0.54, 2.76, 22.85], [3.77, 0.95, 22.24], [4.93, 2.79, 21.02], [0.9, 0.95, 21.24], [2.62, 2.31, 20.44], [3.62, 4.46, 33.2], [4.97, 6.23, 32.36], [1.39, 4.46, 32.24], [2.7, 6.23, 31.38], [5.71, 4.47, 30.62], [4.31, 6.24, 29.52], [1.93, 4.47, 29.43], [0.52, 6.23, 28.55], [3.62, 4.47, 27.71], [5.01, 6.23, 26.73], [1.29, 4.47, 26.67], [2.68, 6.22, 25.69], [5.76, 4.47, 24.91], [4.38, 6.23, 23.96], [1.99, 4.47, 23.85], [0.65, 6.22, 22.83], [3.65, 4.49, 22.07], [5.09, 6.21, 21.14], [1.36, 4.41, 20.97], [2.85, 6.26, 20.38]], "largest_force_eV_per_A": 0.076}, "run_times": ["structure search with the learned potential PET-MAD and D3 (124 atoms): 190 s on 16 vCPUs (AMD EPYC).", "r²SCAN+rVV10 relaxation of a slab in our DFT code, 3 runs (60 to 124 atoms): 82 to 449 s each on 16 vCPUs (AMD EPYC, Intel Xeon).", "r²SCAN+rVV10 single point of a slab in our DFT code, 3 runs (60 to 124 atoms): 52 to 221 s each on 16 vCPUs (AMD EPYC)."]}